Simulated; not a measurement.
{"formula": "GeSi", "space_group": "F-43m", "property": "point defect", "of": {"defect": "Ag on Ge's site"}, "method": {"name": "r²SCAN supercell at one k-point, searched from several starting structures in PBEsol, corrected for its size, and set against HSE06's band edges, with the energies of the states that are stable or nearly so from a larger supercell of 128 atoms", "program": "VASP 6.6.1, with our DFT code for the band edges and the permittivity, and pydefect 0.10.1 for the correction", "known_error": "Twenty-nine levels of Ti to Cu, nearly all in tetrahedral semiconductors, were 0.2 eV from measured ones on average, but both in gaps of over 3.5 eV were 0.8 too high; formation energies were 0.5 eV off for Schottky and Frenkel pairs, nearly all in halides, and a like calculation of neutral oxygen vacancies was 0.8 eV off; those tests had no larger supercell and no 4d or 5d guest."}, "caution": "Some of these results are doubtful; see the notes after them.", "values": {"host_band_gap_eV": 1.1, "stable_charges": null, "transition_levels": [{"charges": "0/-1", "above_valence_band_eV": null, "below_conduction_band_eV": null}, {"charges": "-1/-2", "above_valence_band_eV": 1.0, "below_conduction_band_eV": 0.1}], "formation_energy_with_fermi_level_at_valence_band_top_eV": {"0": null, "-1": 3.07, "-2": 4.07, "-3": 5.59}, "formation_energy_with_fermi_level_in_mid_gap_eV": null, "growth_for_these_energies": {"favours_the_defect": "most", "chemical_potentials_from_elements_at_0_K_eV": {"Ag": 0.0, "Ge": 0.0}, "in_equilibrium_with": ["the phases into which the crystal would decompose, in its place", "elemental Ag", "elemental Ge"]}, "unpaired_electrons": {"0": 1, "-1": 0, "-2": 1}}, "structure": {"cell": {"a": 5.545}, "sites": [["Ge", "4a", 0, 0, 0], ["Si", "4c", 0.25, 0.25, 0.25]], "relaxed_in": "r²SCAN", "starting_structure": "a calculated one from the Materials Project"}, "ground_state": {"method": "r²SCAN", "program": "our DFT code", "energy_above_hull_meV_per_atom": 13, "magnetic_order": "none"}, "notes_on_the_results": {"notes": ["Charges from +1 to −3 were calculated, in a supercell of 54 atoms whose images lie 11.8 Å apart. There, at one mean-value k-point, away from Γ, VASP relaxed 16 defect structures with PBEsol, and then, with r²SCAN, the best at each charge that the defect held. A relaxation stops, often at its first step in the second functional, once it is predicted to gain under 4 meV more in the first or 8 meV in the second, and that gain is counted. One that runs out of steps may have up to 50 meV left. The size correction (after Kumagai and Oba) uses a static permittivity of 13.0.", "Aligned by the mean electrostatic potential, HSE06's valence-band top lies 0.20 eV below r²SCAN's, and its conduction-band bottom 0.13 eV above r²SCAN's, whose gap is 0.78 eV with the supercell's settings. Unless it is said below, a deep level stays put while those edges move, so its depth changes by that edge's shift.", "With r²SCAN, VASP also relaxed the states that are stable or nearly so in a larger supercell, of 128 atoms whose images lie 15.7 Å apart, and corrected them likewise. That changed their energies by +0.15 eV at +1, +0.19 eV at 0, +0.21 eV at −1 and +0.06 eV at −2. The results include those changes, while the structures, the relaxation that follows a capture and the energy of any state that wasn't run there are the first cell's. Counting from the valence-band top, the first cell alone gave (+1/0) at 0.22 eV; (0/−1) at 0.52 eV. Not all of that is settled. A still larger cell might move (−1/−2) and the formation energy by up to as much again, either way.", "Not every state passed its checks in the larger supercell: at a charge of 0, not every run there finished and came to rest (in the form with the hole trapped). So that cell gives no settled energy at a charge of 0. Any figure for a trapped hole that failed has the first cell's binding, and is only rough. That leaves the list of stable charges, the formation energy in mid-gap and the levels (+1/0) and (0/−1) unsettled.", "At a charge of −2, with one unpaired electron and 56% of the atoms' spin on one Ag and two Si, it has 4 Si at 2.35 to 2.38 Å, where Ge had 4 Si at 2.40 Å. At a charge of −1, it has 4 Si at 2.36 to 2.41 Å, where Ge had 4 Si at 2.40 Å. At a charge of 0, with one unpaired electron and 55% of the atoms' spin on one Ag and three Si, it has 4 Si at 2.38 to 2.46 Å, where Ge had 4 Si at 2.40 Å. At a charge of +1, it has 4 Si at 2.40 to 2.52 Å, where Ge had 4 Si at 2.40 Å.", "These energies put the crystal 13 meV per atom above its competing phases of other formulas, which is within the functional's error, so it is taken as level with them, which narrows the chemical potentials' range or fixes them.", "The following capture's numbers are only for information, and aren't settled, since the energy of one of its two charges isn't. At a charge of 0 the defect can capture an electron from the conduction-band bottom, which frees 0.57 eV. The atoms then move, by 2.5 amu^½ Å in mass-weighted distance, and give 0.18 eV to phonons, so the emission peaks at 0.38 eV. By the forces that set off that motion, the phonons' mean energy is 32 meV. That makes the band 0.18 eV wide at half its height in the cold, and 0.24 eV at 300 K. The classical barrier to capture and the Huang–Rhys factor are too sensitive to the small forces that were left on the initial structure to be given. Any error in HSE06's gap passes into these energies. Stiff modes rule the phonons' mean energy, so a Huang–Rhys factor made from it would be a lower bound. This isn't the light of a transition within Ag's own d or f shells, which wasn't calculated. In our tests in GaN, this method's emission peaks were 0.15 to 0.9 eV too low.", "Where Ag has a partly filled d or f shell, its levels are less sure, since r²SCAN misplaces such a shell. That near the conduction-band bottom, and at so high a charge, (−1/−2) may not lie in the gap at all, given the error of the correction for the cell's size.", "This method gives each carrier all of its band edge's move from r²SCAN to HSE06, or none of it, though a carrier may really take a part. Carriers that several atoms near the defect share, or that spread widely only in the larger supercell, are given none, which may leave the calculated state too low at a charge of +1, 0, −1 and −2. So the energy at a charge of +1 or 0 turns on that, and isn't settled. That leaves the list of stable charges and the levels (+1/0) and (0/−1) unsettled.", "The energy at a charge of +1 turns on whether one of its orbitals shifts with a band edge from r²SCAN to HSE06, so neither that nor its levels are settled. Whether a charge more positive than 0 is stable isn't known, since that turns on an energy that this method can't give.", "These numbers aren't settled, and are only for information. The charges that came out stable are +1, 0, −1 and −2. With the Fermi level at the valence-band top, the formation energy came out at 2.28 eV at a charge of +1 and 2.54 eV at 0. Counted from the valence-band top, the runs put the level (+1/0) at 0.26 eV and the level (0/−1) at 0.53 eV. In mid-gap the formation energy came out at 2.52 eV.", "At a charge of −3, where it isn't stable, the last carriers may be the band's own, which only so small a cell holds near the defect. The level (−1/−2) lies inside r²SCAN's own conduction band, and would leave the gap if it moved with that edge to HSE06's. Only the nearest neighbours are listed, so longer bonds may be left out.", "Another form of this crystal is 5 meV per atom lower, so this one may be unstable to a distortion that this supercell can't hold.", "The remaining notes are on the crystal's structure and ground state.", "At its size, the gap in r²SCAN is typically 20 to 40% too narrow, by our tests, and can be under half the real one."]}, "run_times": {"this_property": ["Our DFT code, r²SCAN single point (2 atoms, 6×6×6 k-mesh): 2 s on 4 vCPUs (AMD EPYC 9R05).", "Our DFT code, HSE06 single point with band energies (2 atoms, 7×7×7 k-mesh, bands at 3 k-points): 6 s on 16 vCPUs (AMD EPYC).", "Our DFT code, r²SCAN single point with band energies (2 atoms, 432 k-points, bands at 4 k-points): 3 s on 4 vCPUs (Intel Xeon 6975P-C).", "Our DFT code, r²SCAN DFPT Γ-point phonons, permittivity and Born charges with their ground state (2 atoms, 7×7×7 k-mesh, 10×10×10 k-mesh for the density and further k-points of its own for the field's response): 12 s on 4 vCPUs (Intel Xeon 6975P-C).", "pydefect, finite-size charge corrections, 28 runs: 2 to 3 s each on 4 vCPUs, summing to 74 s.", "Its runs, timed or not, include those on the perfect crystal, and any on an element, but not those behind its hull of competing phases."]}}